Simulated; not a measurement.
{"formula": "Ba2PoO4", "space_group": "I4/mmm", "property": "effective masses", "method": {"name": "r²SCAN without spin–orbit coupling or phonons, as the bare bands' conductivity masses, averaged over each edge's carriers at 300 K", "program": "Our DFT code and BoltzTraP2 26.3.1", "known_error": "In our tests on two lead chalcogenides, of whose gaps spin–orbit coupling takes much, masses without it were about four times the measured ones or more."}, "notes": ["A carrier's mass is the harmonic mean over directions.", "The distance to the next band is the least at one k-point, among the states within 0.1 eV of the edge.", "Values are capped at 50 mₑ. A heavier mass is only rough, and the interpolation's noise can make it far too light.", "Coordinates of k are in the reciprocal axes of the conventional cell.", "The remaining notes are on the crystal's structure and ground state.", "Nearly all the compounds of Po from which the hull is built are copies of like elements' compounds, so a missing competing phase is likelier than usual.", "The ground state's two gaps alone don't show whether spin–orbit coupling has inverted the bands.", "Without spin–orbit coupling, the gap in r²SCAN of a compound of Pb, Bi or Po can be far wider than the real one, as it is in PbTe and Bi₂Te₃.", "With spin–orbit coupling a gap in r²SCAN is usually too narrow, unless the bands are inverted, so it needn't be nearer the real one than the gap without."], "caution": "Some of these results are doubtful; see the notes after them.", "structure": {"cell": {"a": 4.408, "c": 13.517}, "sites": [["Ba", "4e", 0, 0, 0.3527], ["Po", "2a", 0, 0, 0], ["O", "4c", 0, 0.5, 0], ["O", "4e", 0, 0, 0.1672]], "relaxed_in": "r²SCAN", "starting_structure": "a guess, made by putting other elements into another crystal's structure, with its cell estimated from like compounds, by learned potentials and a fit to DFT's volumes"}, "values": {"electron_mass_mₑ": 0.16, "electron_masses_by_direction_mₑ": {"in the ab plane": 0.11, "along c": 0.57}, "electron_density_of_states_mass_mₑ": 0.32, "effective_density_of_conduction_states_at_300_K_per_cm3": 4.6e+18, "conduction_bottom_at": "zone-boundary point k = (0.5, 0.5, 0)", "distance_to_the_next_conduction_band_eV": 0.46, "hole_mass_mₑ": 0.14, "hole_masses_by_direction_mₑ": {"in the ab plane": 0.091, "along c": "over 50"}, "hole_density_of_states_mass_mₑ": 0.67, "effective_density_of_valence_states_at_300_K_per_cm3": 1.4e+19, "valence_top_at": "zone-boundary point k = (0.5, 0.5, 0)", "distance_to_the_next_valence_band_eV": 2.48}, "ground_state": {"method": "r²SCAN", "program": "our DFT code", "energy_above_hull_meV_per_atom": 4, "magnetic_order": "none"}, "notes_on_the_results": {"notes": ["Spin–orbit coupling, which is left out, takes much of HSE06's gap, so the real masses may be far from these, and even several times lighter.", "Holes, whose edge lies at the zone-boundary point k = (0.5, 0.5, 0): 0.091 mₑ in the ab plane and 220 along c, with a harmonic mean of 0.14. Their density-of-states mass, with all bands and valleys, is 0.67 mₑ. At the edge's own wavevector, the next band lies 2.57 eV lower. Among the states within 0.1 eV of the edge, that vertical distance falls to about 2.48 eV.", "Spin–orbit coupling may invert these bands, which would make these masses false.", "The remaining notes are on the crystal's structure and ground state.", "An estimate puts this formula's other structure higher. It rests on a stored DFT result in VASP's r²SCAN, shifted by a fit to the scale of our DFT code's r²SCAN. Only the shift depends on a structure that a learned potential relaxed."]}, "run_times": {"this_property": ["Our DFT code, r²SCAN single point with band energies, 4 runs (7 atoms, 200 k-points): from 14 s (bands at 93 k-points) to 19 s (bands at 185 k-points) on 4 vCPUs (Intel Xeon), summing to 68 s.", "Our DFT code, r²SCAN single point with band energies, 2 runs (7 atoms, 200 k-points, bands at 320 k-points): 9 to 12 s each on 16 vCPUs (Intel Xeon).", "BoltzTraP2, band interpolation and Boltzmann transport (7 atoms, 3 bands, 360 irreducible k-points): 10 s on 4 vCPUs (AMD EPYC).", "Together these used 11 vCPU-minutes."]}}